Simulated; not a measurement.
{"formula": "In2TaCl6", "space_group": "I4/mmm", "property": "relaxed structure and formation energy", "method": {"name": "r²SCAN+rVV10", "program": "dft"}, "notes": ["A learned potential took the relaxation's first steps, and DFT finished it. No distortion of lower symmetry was looked for, except any that an order of spins or orbitals brings, so the crystal may be unstable against one.", "The values with spin–orbit coupling rest on a further run, with no atom moved and the spins started along c. All the others leave it out.", "The hull is built from a list of measured and predicted phases of these elements, in the same method. Most of those were relaxed by a learned potential and then loosely by DFT, which in a few left the potential's cell as it was.", "In our tests the cohesive energies of 22 transition metals missed by 0.4 eV per atom on average, and a compound carries its elements' errors in proportion.", "A label such as Cl1 counts that element's sites, in the structure's order.", "The formation energy is relative to fcc In, bcc Ta and Cl₂ molecules.", "Our list of phases has no other structure of this formula, so none was compared.", "Its gap is called direct or indirect in the zone of the magnetic cell, which is twice as large as the crystal's primitive cell and folds its bands.", "Without a U, the gap in r²SCAN+rVV10 of a compound with moments on an open d shell can be several times too narrow.", "The magnetic orders were compared without spin–orbit coupling, which is strong on Ta, and can change which is lowest.", "r²SCAN+rVV10 can choose the wrong magnetic order, or give one to a crystal that really has none."], "structure": {"cell": {"a": 7.196, "c": 9.153}, "sites": [["In", "4d", 0, 0.5, 0.25], ["Ta", "2a", 0, 0, 0], ["Cl", "4e", 0, 0, 0.2575], ["Cl", "8h", 0.2386, 0.2386, 0]], "relaxed_in": "r²SCAN+rVV10", "before_relaxation": {"source": "a calculated one, made by putting other elements into a structure from the Materials Project or the Crystallography Open Database and relaxing it with the learned potential PET-OMat", "space_group": "Fm-3m", "cell": {"a": 10.118}, "sites": [["In", "8c", 0.25, 0.25, 0.25], ["Ta", "4a", 0, 0, 0], ["Cl", "24e", 0.2387, 0, 0]]}}, "values": {"formation_energy_eV_per_atom": -1.348, "energy_above_hull_meV_per_atom": 46, "cohesive_energy_eV_per_atom": 3.74, "band_gap_eV": 0.23, "gap_is_direct": false, "least_direct_gap_eV": 0.43, "density_g_per_cm3": 4.37, "volume_Å3_per_atom": 26.33, "magnetic_order": "antiferromagnetic", "kind_of_order_is_decided_in_this_method": true, "net_moment_μB_per_formula_unit": 0.0, "formation_energy_with_spin_orbit_eV_per_atom": -1.343, "band_gap_with_spin_orbit_eV": 0.14, "dimensions_of_bonding": 3, "is_polar": false, "nearest_neighbours_Å": {"Ta–Cl": 2.36, "In–Cl": 3.42}, "neighbours": {"In": "12 Cl (8 at 3.42 and 4 at 3.60 Å) [InCl₁₂ cuboctahedron]", "Ta": "6 Cl (2 at 2.36 and 4 at 2.43 Å) [TaCl₆ octahedron]", "Cl1": "1 Ta at 2.36 Å and 4 In at 3.60 Å", "Cl2": "1 Ta at 2.43 Å and 4 In at 3.42 Å"}, "lowest_mixture_of_other_formulas": [{"formula": "InTa6Cl18", "space_group": "R-3", "share_of_atoms": 0.463, "formation_energy_eV_per_atom": -1.575, "structure_is_by_analogy": true}, {"formula": "In7Cl9", "space_group": "Pa-3", "share_of_atoms": 0.37, "formation_energy_eV_per_atom": -1.137, "structure_is_from": "the Materials Project"}, {"formula": "InCl3", "space_group": "C2/m", "share_of_atoms": 0.167, "formation_energy_eV_per_atom": -1.461, "structure_is_by_analogy": true}], "energy_above_that_mixture_meV_per_atom": 46}, "notes_on_the_results": {"notes": ["The crystal's relaxation began in space group Fm-3m with 9 atoms in the primitive cell, and didn't keep that symmetry.", "Through its 12 Cl, In shares faces with 6 In and 4 Ta, and corners with 12 In. Through its 6 Cl, Ta shares faces with 8 In."], "on_the_method": {"known_error": "On compounds with a large volume per atom in our tests, it missed measured formation enthalpies by 0.06 eV per atom and volumes by 1.7% on average. Its competing phases and elements may have used any of our builds. Put on one zero, their energies agreed within 0.13 meV per atom in nine of ten, but about one magnetic run in fifty ended in another state."}}, "run_times": {"relaxation_and_ground_state": ["r²SCAN+rVV10 single point, 9 runs (9 atoms): from 7 s (5×5×5 k-mesh, light settings) to 14 s (4×4×4 k-mesh, spin-polarised, light settings) on 4 vCPUs (Intel Xeon), summing to 90 s.", "r²SCAN+rVV10 single point, 3 runs (18 atoms, spin-polarised, light settings): from 3 s to 10 s (both of those: 54 k-points) on 16 vCPUs, summing to 23 s.", "r²SCAN+rVV10 relaxation, 8 runs (spin-polarised): from 7 s (9 atoms, 7×7×7 k-mesh, 2 steps) to 36 s (18 atoms, 96 k-points, 7 steps) on 16 vCPUs (Intel Xeon), summing to 2.7 min.", "r²SCAN+rVV10 single point (9 atoms, 4×4×4 k-mesh, spin-polarised, light settings): 1.9 min on 4 vCPUs (Intel Xeon).", "r²SCAN+rVV10 single point with band energies, 3 runs (18 atoms, spin-polarised): from 14 s (96 k-points, bands at 6 k-points) to 25 s (96 k-points, bands at 39 k-points) on 16 vCPUs (Intel Xeon), summing to 53 s.", "r²SCAN+rVV10+SOC single point with band energies (18 atoms, 36 k-points, bands at 11 k-points): 36 s on 16 vCPUs (Intel Xeon).", "Together these used 87 vCPU-minutes."]}}